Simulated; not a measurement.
{"formula": "Cu3VS4", "space_group": "P-43m", "property": "the electronic and static permittivities, Born charges and optical vibrations at Γ", "method": {"name": "a repeat of the dielectric response, starting from the crystal as relaxed in r²SCAN", "program": "VASP 6.6.1", "run_in": "r²SCAN", "the_first_calculation_was_run_in": "r²SCAN", "as_run": ["VASP calculated the response to a field from finite fields, and the vibrations at Γ from displacements in r²SCAN, for the crystal as our DFT code relaxed it."], "by_quantity": ["birefringence: r²SCAN, of the electrons alone, at long wavelengths; in size", "refractive index: r²SCAN, of the electrons alone, at long wavelengths"], "the_first_calculation_in_general": "Perturbation theory gives the electronic permittivity and, except in most magnets, the Born charges. Where it can't take the ground state's functional, another stands in. Harmonic vibrations give the ions' part. Against measurements, r²SCAN's electronic permittivity was typically 5% off (HSE06's 2%), at worst 31% high or 66% low, and the top frequency 3%. Across 120 crystals, r²SCAN's static permittivity was typically 4% off below 20, and 21% above. Our DFT code gives the electrons' response and force constants. A repeat uses VASP. Our own scripts take slopes where runs give only forces or Berry phases, impose symmetry and sum rules, find the modes, and apply Gonze and Lee's formulas.", "caveats": ["VASP's response to a field is on a fixed k-mesh, and unlike our DFT code's has no test of its own error."]}, "notes": ["VASP calculated the response to a field from finite fields, and the vibrations at Γ from displacements in r²SCAN, for the crystal as our DFT code relaxed it.", "VASP's response to a field is on a fixed k-mesh, and unlike our DFT code's has no test of its own error. We set its finite fields up to 2.5 times as strong as those from which VASP warns of tunnelling."], "structure": {"cell": {"a": 5.377}, "sites": [["Cu", "3c", 0, 0.5, 0.5], ["V", "1b", 0.5, 0.5, 0.5], ["S", "4e", 0.2634, 0.2634, 0.2634]], "relaxed_in": "r²SCAN", "starting_structure": "a measured one from the Crystallography Open Database"}, "values": {"electronic_permittivity": 6.78, "static_permittivity": 7.1, "refractive_index": 2.604, "birefringence": 0, "lowest_optical_vibration_at_Γ_in_cm⁻¹": 93, "highest_vibration_at_Γ_without_the_longitudinal_shift_in_cm⁻¹": 450, "highest_vibration_at_Γ_with_the_longitudinal_shift_in_cm⁻¹": 459}, "notes_on_the_results": {"notes": ["Electronic permittivity ε∞, with the ions held: 6.78. Well below the gap and above the vibrations, the mean gives a refractive index of 2.604.", "Born charges in e, as means over directions: Cu +0.17 (principal values −0.15, +0.33 and +0.33), V +1.56, S −0.52 (principal values −1.74, +0.10 and +0.10).", "Static permittivity, with the ions free and the cell held: 7.13. Of the 0.35 that the ions add to the mean, 0.25 comes from the vibration at 450 cm⁻¹ (kinetic energy 50% V and 47% S), 0.07 from that at 212 cm⁻¹ (40% Cu, 34% S and 26% V) and 0.03 from that at 292 cm⁻¹ (83% S and 14% Cu). The polar vibrations' mean frequency, weighted by what each adds and taken over inverse squares, is 333 cm⁻¹.", "Optical vibrations at Γ, without the longitudinal shift, in cm⁻¹: 93 (×3), 158* (×3), 212* (×3), 270 (×3), 292* (×3), 311 (×2), 396, 450* (×3). Those marked * are infrared-active. The lowest one's kinetic energy is 85% Cu and 15% S, and the highest one's 50% V and 47% S. With the field that a long polar wave brings, the highest frequency in any direction is 459 cm⁻¹."]}, "run_times": {"this_calculation": ["VASP, r²SCAN finite-field permittivity and Born charges with their ground state (8 atoms, 6×6×6 k-mesh): 1.7 h on 16 vCPUs (AMD EPYC).", "VASP, r²SCAN forces in one displaced cell for Γ phonons, 8 runs (8 atoms, 5×5×5 k-mesh): 49 to 88 s each on 16 vCPUs, summing to 9.2 min.", "Together these used 30 vCPU-hours."]}}